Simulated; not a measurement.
{"formula": "BaCuSb", "space_group": "P6_3/mmc", "property": "surface energy and work function", "of": {"face": "(0 0 0 1)", "termination": "half a plane of Ba, with CuSb at 2.38 Å beneath it as cut"}, "method": {"name": "r²SCAN+rVV10 on a slab", "program": "dft", "known_error": "In our r²SCAN tests, work functions were 0.2 eV too low on average and up to 0.7 (37 faces of 16 crystals), and five elements' mean surface energies within 21% of measurement; compounds' are untested."}, "notes": ["Those differ slightly, which adds to the error of any difference between the runs, and can by itself fail a check.", "The surface stress is rough: in our test on one face of a metal, it went from 0.8 to 1.9 N/m with the mesh and the thickness.", "The cut leaves half of one plane on each side, and a face that ends in a whole plane can have very different values.", "The cut breaks 16.6 Ba–Cu (3.55 Å) and 16.6 Ba–Sb (3.55 Å) bonds per nm², for the two new faces together.", "The slab is bare and stoichiometric. A learned potential (PET-OMat) chose its cut and starting positions, from which r²SCAN+rVV10 relaxed it. A reconstruction may have been missed, and no other thickness was tried.", "The values leave out spin–orbit coupling."], "caution": "The crystal's structure or ground state is in some doubt; see the notes after the results.", "values": {"surface_energy_J_per_m2": 0.98, "work_function_eV": 1.61, "tensile_surface_stress_averaged_over_directions_N_per_m": 0.3, "outer_atoms_move_out_from_slab_middle_A": {"Ba": -0.37}}, "structure": {"cell": {"a": 4.572, "c": 9.517}, "sites": [["Ba", "2a", 0, 0, 0], ["Cu", "2c", "1/3", "2/3", 0.25], ["Sb", "2d", "1/3", "2/3", 0.75]], "relaxed_in": "r²SCAN+rVV10", "starting_structure": "a calculated one from the Materials Project", "slab": {"atoms": 24, "thickness_A": 19.0, "surface_cell": {"a": 4.57, "b": 7.92, "gamma": 90.0}}}, "ground_state": {"method": "r²SCAN+rVV10", "program": "dft", "energy_above_hull_meV_per_atom": 0, "magnetic_order": "none"}, "notes_on_the_results": {"notes": ["The remaining notes are on the crystal's structure and ground state.", "The ground state's bands, in r²SCAN+rVV10, touch or overlap only slightly, and that functional can close a real gap."]}, "run_times": {"this_property": ["The learned potential PET-OMat, first guess at the structure, which DFT may not use (6 atoms): 7 s on 4 vCPUs (Intel Xeon).", "The learned potential PET-OMat, screening and relaxations of candidate slabs, 4 runs (at most 112 atoms): from 24 s (1 face) to 2.7 min (13 faces) on 16 vCPUs (AMD EPYC), summing to 4.3 min.", "r²SCAN+rVV10 relaxation in a fixed cell, 3 runs (cell with vacuum, 5 steps): from 48 s (24 atoms, 32 k-points) to 54 s (24 atoms, 40 k-points) on 16 vCPUs (AMD EPYC), summing to 2.5 min.", "r²SCAN+rVV10 single point, 3 runs: from 27 s (12 atoms, 588 k-points) to 63 s (30 atoms, 60 k-points, cell with vacuum) on 16 vCPUs (AMD EPYC), summing to 2.4 min.", "r²SCAN+rVV10 single point, 2 runs (6 atoms): 78 s (1,224 k-points) and 2.0 min (1,320 k-points) on 4 vCPUs (AMD EPYC).", "r²SCAN+rVV10 single point with band energies (24 atoms, 72 k-points, bands at 18 k-points, cell with vacuum): 84 s on 16 vCPUs (AMD EPYC).", "r²SCAN+rVV10 single point (24 atoms, 84 k-points, cell with vacuum): 2.3 min on 16 vCPUs (AMD EPYC).", "Together these used 3.7 vCPU-hours.", "These runs were for 3 cuts of its faces together."]}}